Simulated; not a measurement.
{"formula": "SrSc2O4", "space_group": "Fd-3m", "property": "spin–orbit splittings at the band edges", "method": {"name": "r²SCAN with spin–orbit coupling", "program": "dft", "known_error": "In our tests on 11 semiconductors with no atom heavier than tellurium, r²SCAN's split-off energies were typically 5% under the measured ones (in Carrier and Wei, arXiv:cond-mat/0403409), while its gaps are usually too narrow, and its spin splittings have had only one test against measurement (Sakano et al., arXiv:1205.3005)."}, "notes": ["The bands, and so the gap, were made self-consistent with spin–orbit coupling, with no atom moved.", "The crystal has an inversion, which with time reversal keeps every level twofold, so no band's spins are split.", "The remaining notes are on the crystal's structure and ground state.", "The gap in r²SCAN is typically 20 to 30% too narrow, by our tests."], "caution": "The crystal's structure or ground state is in some doubt; see the notes after the results.", "values": {"r²SCAN_gap_without_the_coupling_eV": 4.07, "r²SCAN_gap_with_the_coupling_eV": 4.07, "valence_top_at": "X", "conduction_bottom_at": "Γ", "valence_spin_splitting_meV": 0, "valence_spin_splitting_coefficient_α_eV_Å": 0, "conduction_spin_splitting_meV": 0, "conduction_spin_splitting_coefficient_α_eV_Å": 0}, "structure": {"origin_choice": 2, "cell": {"a": 9.255}, "sites": [["Sr", "8a", 0.125, 0.125, 0.125], ["Sc", "16d", 0.5, 0.5, 0.5], ["O", "32e", 0.2701, 0.2701, 0.2701]], "relaxed_in": "r²SCAN", "starting_structure": "a calculated one from the Materials Project"}, "ground_state": {"method": "r²SCAN", "program": "dft", "energy_above_hull_meV_per_atom": 63, "magnetic_order": "none"}, "notes_on_the_results": {"notes": ["Without the coupling, neither edge is a threefold level that lies clear of the other bands, so no split-off energy is given.", "The remaining notes are on the crystal's structure and ground state.", "The crystal lies 63 meV per atom above another structure of this formula, one from the Materials Project in space group Pnma."]}, "run_times": {"this_property": ["r²SCAN+SOC single point with band energies (14 atoms, 4×4×4 k-mesh, with a search for the band edges over many further k-points): 8 s on 16 vCPUs (AMD EPYC)."]}}